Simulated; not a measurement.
{"layers_of": "F", "formula": "F", "series": "Only the coverage changes.", "face": "TiN(100)", "about": "Part of a network of reactions for the thermal atomic layer deposition of TiN on itself. The slab was cut from the crystal at rev-vdW-DF2's lattice (a = 4.230 Å), and is 6.4 Å thick, with its lowest 50% of atoms held and N and Ti outermost. In rev-vdW-DF2 it had the lowest surface energy of 6 endings with the film's own formula, of 6 low-index faces that aren't polar, each in its smallest cell. In rev-vdW-DF2's tests of this slab with Cl, CO and an adatom, a finer k-mesh than the energies' moved an energy of adsorption by up to 0.03 eV (1.4%), a wider cell (where the site was the same) by 0.010 eV (0.5%), and more held layers by 0.12 eV (6.2%), where the percentages are of those energies' mean size. Its low work function can bring the program's warning of density in the vacuum, but 7.5 Å more vacuum moved the energies of NH₃, NH₂ and Br by under 0.001 eV (0.1% of their binding). Vibrations are taken on a rigid slab, so by the reduced mass the stretch of a bond to one of its N, other than H's, can be a quarter or more too low.", "method": "Plane-wave PAW DFT in our DFT code. rev-vdW-DF2 made the structures and vibrations, from starts that learned potentials proposed, and r²SCAN+rVV10, optB88-vdW and RPBE are single points on those structures. optB88-vdW is close kin to rev-vdW-DF2, so their agreement shows little. RPBE has no dispersion, so it binds large fragments too weakly, to the slab and to each other. A star marks what is adsorbed. Energies are electronic, with no zero-point energy unless they say so. PET-MAD ran with D3 dispersion. The slab is Ti48N48, with its lowest 48 atoms held, in a cell of 1.07 nm² by 22.5 Å, with a dipole correction. Its k-mesh is 2×2 shifted for structures and 3×3 for energies, which are extrapolated from a Gaussian smearing of 0.2 eV. Each energy had a search for lower electronic states. rev-vdW-DF2's also tested for a magnet, and the other methods have spin only where it found one. Each layer is the lowest that was found with every copy whole and touching the slab, and with no atom of the slab over about 1.8 Å from its site. It has to repeat with the cell, so an order that doesn't fit is missed. Copies may not come within bonding distance, of about 1.25 single bonds, except by metal, Si or B atoms, or as bare P. Nothing here tests a layer against breaking up, or against a compound of the film.", "known_errors": ["Against 9 binding energies of H, O and small molecules on Ru, Rh and Ir, derived from measurements, the mean absolute error was 0.33 eV (29% of the mean size) in rev-vdW-DF2, 0.49 (43%) in r²SCAN+rVV10, 0.33 (29%) in optB88-vdW and 0.29 (25%) in RPBE. In rev-vdW-DF2, all of them were too strong. RPBE's error is mostly that of NH₃ and two alkanes, which it binds too weakly or not at all. In rev-vdW-DF2, 7 differences between them of over 0.2 eV (0.61 on average) were 25% off, and 100% had the right sign. So rev-vdW-DF2 missed our pass mark (0.2 eV and 25%, with differences under 50% off and 85% right in sign). Trends between faces are barely tested. No measured case had a halogen, a precursor or a large ligand, or was on Mo or a compound.", "Against the 7 densest layers seen in vacuum on Ru and Rh, the mean absolute error was 0.10 of a layer (17% of the mean size) in rev-vdW-DF2, 0.14 (23%) in r²SCAN+rVV10, 0.10 (17%) in optB88-vdW and 0.08 (14%) in RPBE. Ours end where one more molecule binds by under 30 kT, partly at assumed temperatures, and Cl's and Br's were 56% and 31% too dense in rev-vdW-DF2, though slow sticking may limit the measured ones. Against 2 measured falls of binding with coverage on Ru, the mean absolute error was 0.18 eV (41% of the mean size) in rev-vdW-DF2, 0.15 (34%) in r²SCAN+rVV10, 0.18 (40%) in optB88-vdW and 0.07 (16%) in RPBE. So rev-vdW-DF2 met our pass mark (20% in the layers, and 0.2 eV and 50% in the falls). No measured case was of a large ligand, or on Mo or a compound.", "For 42 random fragments and faces, a search twice as long from another seed differed by 0.010 eV a copy on average over 216 counts (4% of their mean change with coverage), and 0.24 at worst, where no atom of the slab had moved by over 0.8 Å. Where one had, it was 0.037 eV a copy on average over 69 counts (11% of their mean change with coverage), and 0.23 at worst.", "In 54 random cases with no spin in the narrower cells, VASP's r²SCAN+rVV10 gave the changes in a copy's mean energy with coverage within 0.011 eV of this program's on average (2.4% of their mean size), and 0.05 eV at worst."], "search": "At each count the learned potential PET-MAD began 64 to 96 relaxations, of ordered and random arrangements and of changes to the lowest. Another learned potential also ranked the lowest, with short anneals. DFT relaxed up to 4 of each count, and a lower one may exist.", "reaction": "½ F2(g) → F*", "how_to_read": "A further copy's energy is the mean for those added since the row before. Structures have z from the clean slab's highest atom. Only the last listed copy vibrates, with everything else still, and it needn't be a typical one.", "clean_face_in_rev-vdW-DF2": {"sides_Å": [[10.78, 0.0], [-4.15, 9.96]], "repeats_of_its_smallest_cell": 12, "work_function_eV": 3.17, "highest_atoms_Å": "Ti 2.91 7.05 -2.17; Ti 5.40 5.39 -2.17; Ti 7.89 3.73 -2.17; Ti -1.24 6.22 -2.17; Ti 1.25 4.56 -2.17; Ti 3.74 2.90 -2.17; Ti 6.23 1.24 -2.17; Ti 4.57 9.54 -2.17; Ti -0.40 2.08 -2.17; Ti 2.08 0.42 -2.17; Ti 0.42 8.71 -2.17; Ti 7.06 7.88 -2.17; N 2.50 9.13 -2.15; N 4.99 7.47 -2.14; N 7.48 5.81 -2.15; N -1.65 8.30 -2.14; N 0.84 6.64 -2.14; N 3.33 4.98 -2.15; N 5.82 3.32 -2.14; N 8.31 1.66 -2.14; N -0.82 4.15 -2.15; N 1.67 2.49 -2.15; N 4.16 0.83 -2.15; N 0.01 0.00 -2.14; Ti 2.50 9.13 -0.15; Ti 4.99 7.47 -0.15; Ti 7.48 5.81 -0.15; Ti -1.65 8.30 -0.15; Ti 0.84 6.64 -0.15; Ti 3.33 4.98 -0.15; Ti 5.82 3.32 -0.15; Ti 8.31 1.66 -0.15; Ti -0.82 4.15 -0.15; Ti 1.67 2.49 -0.15; Ti 4.16 0.83 -0.15; Ti 0.01 0.00 -0.15; N 2.91 7.05 0.00; N 5.40 5.39 0.00; N 7.89 3.73 0.00; N -1.23 6.22 0.00; N 1.25 4.56 0.00; N 3.74 2.90 0.00; N 6.23 1.24 0.00; N 4.57 9.54 0.00; N -0.41 2.07 0.00; N 2.08 0.41 0.00; N 0.42 8.71 0.00; N 7.06 7.88 0.00"}, "layers": [{"copies": 1, "per_nm²": 0.9, "each_further_copy_eV": {"rev-vdW-DF2": -4.34, "r²SCAN+rVV10": -4.68, "optB88-vdW": -4.45, "RPBE": -4.16, "range": "0.52 eV, 12% of their mean size (0.34 eV without RPBE)", "signs": "agree"}, "in_rev-vdW-DF2": {"copies_by_their_bonds": {"F to 1 Ti": 1}, "bonds_to_the_slab_Å": {"F–Ti": "1.83"}, "mean_bader_charge_e": -0.68, "work_function_eV": 3.74, "largest_move_of_a_slab_atom_Å": 0.3, "the_last_copy's_wavenumbers_cm-1": "144 144 512", "structure_Å": "F 0.84 6.64 1.98"}}, {"copies": 4, "per_nm²": 3.7, "each_further_copy_eV": {"rev-vdW-DF2": -4.23, "r²SCAN+rVV10": -4.56, "optB88-vdW": -4.34, "RPBE": -4.03, "range": "0.53 eV, 12% of their mean size (0.33 eV without RPBE)", "signs": "agree"}, "mean_of_all_copies_eV": {"rev-vdW-DF2": -4.26, "r²SCAN+rVV10": -4.59, "optB88-vdW": -4.36, "RPBE": -4.06}, "in_rev-vdW-DF2": {"copies_by_their_bonds": {"F to 1 Ti": 4}, "bonds_to_the_slab_Å": {"F–Ti": "1.80"}, "to_the_nearest_other_copy_Å": "4.24 to 4.25", "mean_bader_charge_e": -0.64, "work_function_eV": 5.25, "largest_move_of_a_slab_atom_Å": 0.32, "the_last_copy's_wavenumbers_cm-1": "142 142 553", "structure_Å": "F 0.85 6.63 1.97; F 8.31 1.65 1.97; F 7.47 5.81 1.97; F 4.15 0.84 1.97"}}, {"copies": 6, "per_nm²": 5.6, "each_further_copy_eV": {"rev-vdW-DF2": -4.03, "r²SCAN+rVV10": -4.35, "optB88-vdW": -4.13, "RPBE": -3.8, "range": "0.55 eV, 13% of their mean size (0.32 eV without RPBE)", "signs": "agree"}, "mean_of_all_copies_eV": {"rev-vdW-DF2": -4.19, "r²SCAN+rVV10": -4.51, "optB88-vdW": -4.29, "RPBE": -3.97}, "in_rev-vdW-DF2": {"copies_by_their_bonds": {"F to 1 Ti": 6}, "bonds_to_the_slab_Å": {"F–Ti": "1.78"}, "to_the_nearest_other_copy_Å": "3.12 to 4.18", "mean_bader_charge_e": -0.61, "work_function_eV": 6.02, "largest_move_of_a_slab_atom_Å": 0.33, "the_last_copy's_wavenumbers_cm-1": "139 149 576", "structure_Å": "F 0.78 6.67 1.95; F 8.25 1.70 1.95; F 7.48 5.81 1.96; F 4.16 0.83 1.96; F 3.38 4.94 1.95; F -4.08 9.92 1.95"}}, {"copies": 8, "per_nm²": 7.5, "each_further_copy_eV": {"rev-vdW-DF2": -3.86, "r²SCAN+rVV10": -4.17, "optB88-vdW": -3.96, "RPBE": -3.57, "range": "0.60 eV, 15% of their mean size (0.31 eV without RPBE)", "signs": "agree"}, "mean_of_all_copies_eV": {"rev-vdW-DF2": -4.1, "r²SCAN+rVV10": -4.43, "optB88-vdW": -4.2, "RPBE": -3.87}, "in_rev-vdW-DF2": {"copies_by_their_bonds": {"F to 1 Ti": 8}, "bonds_to_the_slab_Å": {"F–Ti": "1.77 to 1.78"}, "to_the_nearest_other_copy_Å": "3.05 to 4.14", "mean_bader_charge_e": -0.58, "work_function_eV": 6.59, "largest_move_of_a_slab_atom_Å": 0.33, "the_last_copy's_wavenumbers_cm-1": "146 157 601", "structure_Å": "F 0.76 6.62 1.94; F 8.29 1.74 1.94; F 7.48 5.81 1.96; F 4.16 0.83 1.94; F 3.41 5.00 1.94; F -4.12 9.87 1.94; F 1.62 2.52 1.93; F 2.55 9.09 1.93"}}, {"copies": 10, "per_nm²": 9.3, "each_further_copy_eV": {"rev-vdW-DF2": -3.79, "r²SCAN+rVV10": -4.1, "optB88-vdW": -3.89, "RPBE": -3.47, "range": "0.63 eV, 17% of their mean size (0.31 eV without RPBE)", "signs": "agree"}, "mean_of_all_copies_eV": {"rev-vdW-DF2": -4.04, "r²SCAN+rVV10": -4.36, "optB88-vdW": -4.14, "RPBE": -3.79}, "in_rev-vdW-DF2": {"copies_by_their_bonds": {"F to 1 Ti": 10}, "bonds_to_the_slab_Å": {"F–Ti": "1.75 to 1.76"}, "to_the_nearest_other_copy_Å": "2.99 to 3.06", "mean_bader_charge_e": -0.56, "work_function_eV": 7.04, "largest_move_of_a_slab_atom_Å": 0.33, "the_last_copy's_wavenumbers_cm-1": "144 159 612", "structure_Å": "F -4.14 9.96 1.92; F 0.80 6.58 1.92; F 7.53 5.77 1.93; F 1.67 2.49 1.93; F 2.44 9.16 1.93; F 8.34 1.71 1.92; F 3.33 4.97 1.92; F 5.78 3.26 1.92; F 4.99 7.47 1.93; F -1.61 8.35 1.92"}}, {"copies": 12, "per_nm²": 11.2, "each_further_copy_eV": {"rev-vdW-DF2": -3.83, "r²SCAN+rVV10": -4.15, "optB88-vdW": -3.94, "RPBE": -3.54, "range": "0.61 eV, 16% of their mean size (0.32 eV without RPBE)", "signs": "agree"}, "mean_of_all_copies_eV": {"rev-vdW-DF2": -4.0, "r²SCAN+rVV10": -4.33, "optB88-vdW": -4.11, "RPBE": -3.75}, "in_rev-vdW-DF2": {"copies_by_their_bonds": {"F to 1 Ti": 12}, "bonds_to_the_slab_Å": {"F–Ti": "1.75"}, "to_the_nearest_other_copy_Å": "2.99", "mean_bader_charge_e": -0.54, "work_function_eV": 7.45, "largest_move_of_a_slab_atom_Å": 0.33, "the_last_copy's_wavenumbers_cm-1": "157 157 626", "structure_Å": "F 7.48 5.81 1.93; F 0.01 0.00 1.93; F 3.33 4.98 1.93; F 4.99 7.47 1.93; F 4.16 0.83 1.93; F -1.65 8.30 1.93; F 0.84 6.64 1.93; F -0.82 4.15 1.93; F 5.82 3.32 1.93; F 1.67 2.49 1.93; F 2.50 9.13 1.93; F 8.31 1.66 1.93"}}, {"copies": 16, "per_nm²": 14.9, "mean_of_all_copies_eV": {"rev-vdW-DF2": -3.5, "r²SCAN+rVV10": -3.83, "optB88-vdW": -3.62, "RPBE": -3.21}, "in_rev-vdW-DF2": {"copies_by_their_bonds": {"F to 2 Ti": 10, "F to 1 Ti": 6}, "bonds_to_the_slab_Å": {"F–Ti": "1.75 to 2.25"}, "to_the_nearest_other_copy_Å": "2.40 to 2.77", "mean_bader_charge_e": -0.58, "work_function_eV": 7.48, "largest_move_of_a_slab_atom_Å": 0.86, "the_last_copy_is_bonded": "F to 2 Ti", "the_last_copy's_wavenumbers_cm-1": "256 301 451", "structure_Å": "F 9.70 -1.51 1.82; F 0.72 11.15 2.19; F 0.63 0.19 2.19; F 2.52 1.90 1.85; F -0.95 9.35 1.84; F 6.86 5.61 2.19; F -1.59 4.74 1.87; F 2.62 4.61 2.19; F 0.39 3.27 1.77; F 0.78 6.67 1.90; F 2.56 9.10 1.90; F -2.21 7.32 1.82; F 9.08 1.07 1.87; F 4.97 3.90 1.85; F 4.28 6.41 1.84; F 7.10 2.54 1.77"}}, {"copies": 18, "per_nm²": 16.8, "mean_of_all_copies_eV": {"rev-vdW-DF2": -3.32, "r²SCAN+rVV10": -3.66, "optB88-vdW": -3.44, "RPBE": -3.01}, "in_rev-vdW-DF2": {"copies_by_their_bonds": {"F to 2 Ti": 10, "F to 1 Ti": 8}, "bonds_to_the_slab_Å": {"F–Ti": "1.74 to 2.16"}, "to_the_nearest_other_copy_Å": "2.32 to 2.65", "mean_bader_charge_e": -0.56, "work_function_eV": 7.62, "largest_move_of_a_slab_atom_Å": 1.02, "the_last_copy_is_bonded": "F to 1 Ti", "the_last_copy's_wavenumbers_cm-1": "198 315 600", "structure_Å": "F 3.86 0.41 2.10; F 1.00 12.31 1.79; F 2.07 5.78 1.95; F 2.98 10.17 1.90; F -2.49 5.91 2.30; F 1.62 8.17 1.94; F 4.06 8.00 1.82; F 6.03 6.74 1.83; F -0.70 3.96 1.88; F 6.50 4.39 1.83; F 2.26 3.37 1.82; F -0.12 6.50 2.35; F 6.77 9.05 2.24; F 7.68 11.35 1.85; F -1.68 8.35 1.85; F 5.34 10.85 1.96; F 7.80 2.50 2.19; F 4.18 4.81 2.10"}}, {"copies": 19, "per_nm²": 17.7, "mean_of_all_copies_eV": {"rev-vdW-DF2": -3.25, "r²SCAN+rVV10": -3.59, "optB88-vdW": -3.37, "RPBE": -2.92}, "in_rev-vdW-DF2": {"copies_by_their_bonds": {"F to 2 Ti": 13, "F to 1 Ti": 5, "F to 3 Ti": 1}, "bonds_to_the_slab_Å": {"F–Ti": "1.73 to 2.17"}, "to_the_nearest_other_copy_Å": "2.24 to 2.55", "copies_under_a_slab_atom": 1, "mean_bader_charge_e": -0.6, "work_function_eV": 7.28, "largest_move_of_a_slab_atom_Å": 1.36, "the_last_copy_is_bonded": "F to 3 Ti", "the_last_copy's_wavenumbers_cm-1": "284 379 408", "structure_Å": "F -0.39 7.76 1.84; F 2.94 1.28 1.86; F 5.52 -0.15 1.67; F -2.39 9.06 2.39; F 0.47 1.23 2.19; F 4.96 2.60 2.02; F 1.82 6.55 2.52; F 8.07 6.68 1.91; F 3.42 8.47 1.82; F 1.45 3.33 2.28; F 5.89 8.66 2.14; F -0.35 5.21 2.07; F 7.19 2.41 1.93; F 3.44 4.71 1.83; F 8.93 0.88 2.01; F 6.73 4.72 1.89; F 9.34 3.27 1.81; F 5.00 6.48 2.36; F 1.08 7.89 -0.05"}}], "denser_layers": "With 20 copies DFT's relaxations left no such layer: one of the slab's atoms left its site (1 start). So the last row is where the search ended, and a real layer may saturate before or after it.", "lower_structures": ["In rev-vdW-DF2, with 18 in the cell, a start in which one of the slab's atoms left its site ended 3.34 eV a cell lower, so that layer is at best metastable."], "whether_the_methods_agree_on_further_copies": {"margin_eV": 0.05, "on_each_member's_sign": {"agree": 6, "disagree": 0}, "on_each_pair's_order": {"agree": 13, "disagree": 0, "too_close_to_tell": 2}}, "doubts": ["Some of these results are doubtful; see the notes after them."], "notes_on_the_results": {"doubts": ["With 16, 18, 19 in the cell, atoms of the slab move by up to 1.4 Å, which the listed structures don't show. So those energies include a lifting of atoms or a rebuilding of the face, which wasn't searched for itself. They can lie several eV a cell above the lowest, so no further copy's energy is listed between such a row and the next."]}, "run_times": ["a search for a fragment's layers with the learned potential PET-MAD (118 atoms): 5,000 s on 16 vCPUs (AMD EPYC).", "anneals by molecular dynamics, and relaxations with a learned potential, and not DFT, 10 runs (97 to 116 atoms): 88 to 146 s each on one shared H100.", "relaxations with a learned potential, and not DFT, 10 runs (97 to 116 atoms): 1 to 6 s each on one shared H100.", "rev-vdW-DF2 relaxation of a slab in our DFT code, 32 runs (96 to 116 atoms): 43 to 831 s each on 16 vCPUs (AMD EPYC, Intel Xeon).", "rev-vdW-DF2 single point on a slab in our DFT code, with a search for lower electronic states, 11 runs (96 to 115 atoms): 50 to 918 s each on 16 vCPUs (AMD EPYC, Intel Xeon).", "r²SCAN+rVV10 single point on a slab in our DFT code, with a search for lower electronic states, 10 runs (96 to 115 atoms): 126 to 447 s each on 16 vCPUs (AMD EPYC, Intel Xeon).", "optB88-vdW single point on a slab in our DFT code, with a search for lower electronic states, 10 runs (96 to 115 atoms): 49 to 248 s each on 16 vCPUs (AMD EPYC, Intel Xeon).", "RPBE single point on a slab in our DFT code, with a search for lower electronic states, 10 runs (96 to 115 atoms): 40 to 130 s each on 16 vCPUs (AMD EPYC, Intel Xeon).", "rev-vdW-DF2 force constants of an adsorbate by finite differences in our DFT code, 9 runs (97 to 115 atoms): 67 to 498 s each on 16 vCPUs (AMD EPYC, Intel Xeon)."]}